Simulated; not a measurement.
{"formula": "CeHf3N4", "space_group": "R-3m", "property": "electric field gradients and quadrupole couplings", "method": {"name": "r²SCAN", "program": "dft", "known_error": "In our tests on 74 crystals, 83 quadrupole couplings of various elements lay typically 10% from the measured ones, and within 25% four times in five, though small ones can be far off."}, "notes": ["The gradients are for atoms at rest. Vzz is the tensor's principal value of largest size. A coupling is the size of eQVzz/h, for the isotope's tabulated quadrupole moment Q (Stone, IAEA, INDC(NDS)-0833, 2021). A site's number counts its element's sites in the structure's order.", "Spin–orbit coupling is left out, which can move the gradients at and beside Ce and Hf. In our tests it moved some heavy elements' by next to nothing, and Bi's in Bi₂Se₃ by over half.", "The remaining notes are on the crystal's structure and ground state.", "r²SCAN leaves the 4f electron of trivalent Ce at the Fermi level, which can make an insulator a metal. A partly filled 4f shell has several states in r²SCAN, and a calculation can end in one that is up to 0.1 eV per atom above the lowest."], "caution": "Some of these results are doubtful; see the notes after them.", "values": {"sites": {"Ce": {"Vzz_1e21_V_per_m2": null}, "Hf1": {"Vzz_1e21_V_per_m2": 0.65, "asymmetry": 0.0, "isotope": "177Hf", "quadrupole_coupling_size_MHz": 52.7, "highest_NQR_line_MHz": 11.3}, "Hf2": {"Vzz_1e21_V_per_m2": 4.07, "asymmetry": 0.0, "isotope": "177Hf", "quadrupole_coupling_size_MHz": 332, "highest_NQR_line_MHz": 71.0}, "N1": {"Vzz_1e21_V_per_m2": -0.56, "asymmetry": 0.0, "Vzz_axis": "along c", "isotope": "14N", "quadrupole_coupling_size_MHz": 0.277, "highest_NQR_line_MHz": 0.208}, "N2": {"Vzz_1e21_V_per_m2": 0.39, "asymmetry": 0.0, "Vzz_axis": "along c", "isotope": "14N", "quadrupole_coupling_size_MHz": 0.195, "highest_NQR_line_MHz": 0.146}}}, "structure": {"cell": {"a": 3.238, "c": 33.1}, "sites": [["Ce", "3a", 0, 0, 0], ["Hf", "3b", 0, 0, 0.5], ["Hf", "6c", 0, 0, 0.2467], ["N", "6c", 0, 0, 0.1278], ["N", "6c", 0, 0, 0.3857]], "relaxed_in": "r²SCAN", "starting_structure": "a calculated one, made by putting other elements into a structure from the Materials Project or the Crystallography Open Database and relaxing it with the learned potential PET-OMat"}, "ground_state": {"method": "r²SCAN", "program": "dft", "energy_above_hull_meV_per_atom": 2, "magnetic_order": "none"}, "notes_on_the_results": {"notes": ["In 10²¹ V/m², Vzz comes out as −20.1 (asymmetry 0.00) at Ce. That isn't given as a value, since the f shell may be partly filled, and this calculation can't be relied on for which of its orbitals are filled.", "By Löwdin's projections, N1's p orbital along the axis of Vzz holds 1.44 electrons, and the two across it 1.42 each on average; N2's p orbital along the axis of Vzz holds 1.37 electrons, and the two across it 1.40 each on average. These counts move charge from anions to cations, so they compare only between sites with like neighbours, and to about 0.03 electron. In our tests an imbalance of under 0.2 electron followed the gradient poorly.", "At Hf1 and Hf2, a coarser mesh of k-points may change the gradient by up to a quarter, or by 0.04 × 10²¹ V/m² where it is small."]}, "run_times": {"this_property": ["r²SCAN single point with electric field gradients (8 atoms, 4,563 k-points): 39 s on 16 vCPUs (Intel Xeon).", "r²SCAN single point with electric field gradients (8 atoms, 2,000 k-points): 67 s on 4 vCPUs (Intel Xeon).", "r²SCAN single point (8 atoms, 1,024 k-points): 44 s on 4 vCPUs (Intel Xeon).", "Together these used 18 vCPU-minutes."]}}